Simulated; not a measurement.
{"material": "amorphous Al₀.₈Ta₀.₂O₁.₄₆N₀.₁₆ on GaN", "family": "amorphous insulators on GaN and silicon carbide", "design": {"channel": "GaN", "host": "Al", "guest": "Ta", "share": 0.2, "nitrogen": 0.1}, "what": "one periodic stack of amorphous Al₀.₈Ta₀.₂O₁.₄₆N₀.₁₆ and GaN(0001), with two interfaces", "formula": "Al37Ga120Ta9H18N128O75", "method": "Quenched from the melt with the learned potential PET-MAD, and partly relaxed in r²SCAN with the channel's inner planes held. The barriers use this stack's line-up, HSE06 edges for the channel, and dielectric-dependent PBE0 edges for the vibrating glass. The channel is two mirrored halves, whose backs are capped with hydrogen and face each other across a gap.", "check_against_measurements": {"summary": "Barriers for holes were compared with 18 photoemission values from three groups, mostly of simple oxides on GaN. A change of insulator within one group's values was 0.63 eV off, against 1.03 eV for predicting no change, but among the metal oxides alone it was hardly better than predicting no change. Barriers for electrons failed the same check (1.6 eV off, no better than no change), and oxynitrides, the interface's own dipole and the other properties are unchecked.", "properties": {"barrier for holes": {"bar": "missed, with an error in a change of 0.63 eV, where 0.5 was allowed and predicting no change gives 1.03", "least_change_taken_as_resolved": "0.65 eV"}}, "failed": {"barrier for electrons": "an error in a change of 1.63 eV, against a bar of 0.50 and 1.60 for predicting no change"}}, "known_limit": "Against 12 measured cases on GaN and SiC, ten of this method's conduction edges were within about 0.8 eV, as often high as low. MgO's was about 3 eV too low, and that of an oxide of Al and Ti 1.5 eV too high. So a change in the barrier for electrons between insulators was no better than predicting none.", "caveats": ["By our own rule, a cell is partly crystallised if its cations' strongest Bragg peak is over half a perfect crystal's. Glassy ones have 0.15 to 0.4 of it, and some lie between.", "The hybrid's gaps of these glasses can miss those of real films by about 2 eV either way. Silica's is 9.9 eV against a measured 8.9 (Afanas'ev and Stesmans, 2000), and MgO's barriers on GaN are 2.3 eV for holes and 0.1 for electrons, against a measured 1.2 and 2.8 (Supardan and colleagues, 2019)."], "against_photoemission": "This very pair wasn't compared. In the check's Al₂O₃ on GaN, the insulator's conduction edge over the channel's valence edge is 0.13 eV above the median of 3 series of measurements (whose values span 0.8 eV), and the barrier for holes is within 0.1 eV of the median of 2 series of measurements (whose values span 0.8 eV). Nitrogen moves the valence edge, and this design may miss by another amount.", "quench_ps": 13.8, "partly_crystallised": false, "strongest_bragg_peak_of_the_cations": 0.281, "barriers_ev": {"electrons": 2.246, "holes": 0.874}, "r2scan_gap_at_one_k_point_ev": 1.217, "largest_force_left_ev_angstrom": 0.054, "structure_from_learned_potential": {"lattice_angstrom": [[9.567, 5.524, 0.0], [-9.567, 5.524, 0.0], [0.0, 0.0, 45.768]], "sites_fractional": [["Ga", 0.995, 0.4995, 0.6122], ["Ga", 0.1612, 0.838, 0.6147], ["Ga", 0.9959, 0.0028, 0.6125], ["Ga", 0.1618, 0.3361, 0.6122], ["Ga", 0.33, 0.668, 0.6133], ["Ga", 0.3278, 0.1698, 0.6146], ["Ga", 0.4942, 0.5011, 0.6146], ["Ga", 0.6624, 0.8326, 0.6093], ["Ga", 0.4945, 0.0011, 0.6137], ["Ga", 0.6589, 0.3306, 0.6129], ["Ga", 0.8247, 0.6649, 0.612], ["Ga", 0.8283, 0.1682, 0.6128], ["N", 0.161, 0.6696, 0.6001], ["N", 0.3282, 0.0015, 0.5998], ["N", 0.1604, 0.167, 0.5988], ["N", 0.3297, 0.5035, 0.5987], ["N", 0.4968, 0.8362, 0.5988], ["N", 0.4958, 0.3339, 0.5992], ["N", 0.6615, 0.6658, 0.5978], ["N", 0.8303, 0.0027, 0.5987], ["N", 0.661, 0.1656, 0.5991], ["N", 0.8271, 0.4991, 0.5991], ["N", 0.9939, 0.8334, 0.5999], ["N", 0.9914, 0.333, 0.5978], ["Ga", 0.166, 0.6672, 0.5569], ["Ga", 0.3328, 0.0007, 0.557], ["Ga", 0.1664, 0.1669, 0.5564], ["Ga", 0.3334, 0.5007, 0.5565], ["Ga", 0.499, 0.8339, 0.5561], ["Ga", 0.4993, 0.3334, 0.5568], ["Ga", 0.6655, 0.6653, 0.5557], ["Ga", 0.8338, 0.0011, 0.5559], ["Ga", 0.666, 0.1665, 0.5564], ["Ga", 0.8323, 0.4994, 0.5563], ["Ga", 0.9996, 0.8333, 0.5566], ["Ga", 0.9991, 0.3332, 0.5559], ["N", 0.0, 0.5, 0.5423], ["N", 0.1667, 0.8333, 0.5423], ["N", 0.0, 0.0, 0.5423], ["N", 0.1667, 0.3333, 0.5423], ["N", 0.3333, 0.6667, 0.5423], ["N", 0.3333, 0.1667, 0.5423], ["N", 0.5, 0.5, 0.5423], ["N", 0.6667, 0.8333, 0.5423], ["N", 0.5, 0.0, 0.5423], ["N", 0.6667, 0.3333, 0.5423], ["N", 0.8333, 0.6667, 0.5423], ["N", 0.8333, 0.1667, 0.5423], ["Ga", 0.0, 0.5, 0.4995], ["Ga", 0.1667, 0.8333, 0.4995], ["Ga", 0.0, 0.0, 0.4995], ["Ga", 0.1667, 0.3333, 0.4995], ["Ga", 0.3333, 0.6667, 0.4995], ["Ga", 0.3333, 0.1667, 0.4995], ["Ga", 0.5, 0.5, 0.4995], ["Ga", 0.6667, 0.8333, 0.4995], ["Ga", 0.5, 0.0, 0.4995], ["Ga", 0.6667, 0.3333, 0.4995], ["Ga", 0.8333, 0.6667, 0.4995], ["Ga", 0.8333, 0.1667, 0.4995], ["N", 0.1667, 0.6667, 0.4856], ["N", 0.3333, 1.0, 0.4856], ["N", 0.1667, 0.1667, 0.4856], ["N", 0.3333, 0.5, 0.4856], ["N", 0.5, 0.8333, 0.4856], ["N", 0.5, 0.3333, 0.4856], ["N", 0.6667, 0.6667, 0.4856], ["N", 0.8333, 1.0, 0.4856], ["N", 0.6667, 0.1667, 0.4856], ["N", 0.8333, 0.5, 0.4856], ["N", 0.0, 0.8333, 0.4856], ["N", 1.0, 0.3333, 0.4856], ["Ga", 0.1667, 0.6667, 0.4428], ["Ga", 0.3333, 1.0, 0.4428], ["Ga", 0.1667, 0.1667, 0.4428], ["Ga", 0.3333, 0.5, 0.4428], ["Ga", 0.5, 0.8333, 0.4428], ["Ga", 0.5, 0.3333, 0.4428], ["Ga", 0.6667, 0.6667, 0.4428], ["Ga", 0.8333, 1.0, 0.4428], ["Ga", 0.6667, 0.1667, 0.4428], ["Ga", 0.8333, 0.5, 0.4428], ["Ga", 0.0, 0.8333, 0.4428], ["Ga", 1.0, 0.3333, 0.4428], ["N", 0.0, 0.5, 0.4288], ["N", 0.1667, 0.8333, 0.4288], ["N", 0.0, 0.0, 0.4288], ["N", 0.1667, 0.3333, 0.4288], ["N", 0.3333, 0.6667, 0.4288], ["N", 0.3333, 0.1667, 0.4288], ["N", 0.5, 0.5, 0.4288], ["N", 0.6667, 0.8333, 0.4288], ["N", 0.5, 0.0, 0.4288], ["N", 0.6667, 0.3333, 0.4288], ["N", 0.8333, 0.6667, 0.4288], ["N", 0.8333, 0.1667, 0.4288], ["Ga", 0.0, 0.5, 0.3861], ["Ga", 0.1667, 0.8333, 0.3861], ["Ga", 0.0, 0.0, 0.3861], ["Ga", 0.1667, 0.3333, 0.3861], ["Ga", 0.3333, 0.6667, 0.3861], ["Ga", 0.3333, 0.1667, 0.3861], ["Ga", 0.5, 0.5, 0.3861], ["Ga", 0.6667, 0.8333, 0.3861], ["Ga", 0.5, 0.0, 0.3861], ["Ga", 0.6667, 0.3333, 0.3861], ["Ga", 0.8333, 0.6667, 0.3861], ["Ga", 0.8333, 0.1667, 0.3861], ["N", 0.1667, 0.6667, 0.3721], ["N", 0.3333, 1.0, 0.3721], ["N", 0.1667, 0.1667, 0.3721], ["N", 0.3333, 0.5, 0.3721], ["N", 0.5, 0.8333, 0.3721], ["N", 0.5, 0.3333, 0.3721], ["N", 0.6667, 0.6667, 0.3721], ["N", 0.8333, 1.0, 0.3721], ["N", 0.6667, 0.1667, 0.3721], ["N", 0.8333, 0.5, 0.3721], ["N", 0.0, 0.8333, 0.3721], ["N", 1.0, 0.3333, 0.3721], ["H", 0.3333, 1.0, 0.3498], ["H", 0.1667, 0.1667, 0.3498], ["H", 0.3333, 0.5, 0.3498], ["H", 0.5, 0.8333, 0.3498], ["H", 0.6667, 0.6667, 0.3498], ["H", 0.6667, 0.1667, 0.3498], ["H", 0.8333, 0.5, 0.3498], ["H", 0.0, 0.8333, 0.3498], ["H", 1.0, 0.3333, 0.3498], ["Ga", 0.0067, 0.5039, 0.0004], ["Ga", 0.1728, 0.838, 0.0005], ["Ga", 0.0034, 0.0019, 0.001], ["Ga", 0.1672, 0.3384, 0.9992], ["Ga", 0.3373, 0.6698, 0.0007], ["Ga", 0.3376, 0.1671, 0.9985], ["Ga", 0.4981, 0.4976, 0.0039], ["Ga", 0.672, 0.8291, 0.0001], ["Ga", 0.5117, 0.0035, 0.9992], ["Ga", 0.6687, 0.3334, 0.0013], ["Ga", 0.8404, 0.6688, 0.0013], ["Ga", 0.8402, 0.1724, 0.0006], ["N", 0.1726, 0.6702, 0.0146], ["N", 0.3431, 0.004, 0.013], ["N", 0.1716, 0.1715, 0.0126], ["N", 0.3329, 0.502, 0.0151], ["N", 0.5065, 0.8344, 0.0137], ["N", 0.5016, 0.3316, 0.015], ["N", 0.6704, 0.6641, 0.0145], ["N", 0.8342, 0.0006, 0.0134], ["N", 0.6719, 0.1693, 0.0146], ["N", 0.837, 0.5003, 0.0139], ["N", 0.0035, 0.8372, 0.0151], ["N", 0.0048, 0.3375, 0.015], ["Ga", 0.1675, 0.6671, 0.0569], ["Ga", 0.3351, 0.0009, 0.0561], ["Ga", 0.168, 0.168, 0.0561], ["Ga", 0.3321, 0.5001, 0.0573], ["Ga", 0.5007, 0.8336, 0.0566], ["Ga", 0.4999, 0.3321, 0.0572], ["Ga", 0.6675, 0.6668, 0.0572], ["Ga", 0.8332, 0.0002, 0.0565], ["Ga", 0.6672, 0.1666, 0.0569], ["Ga", 0.8339, 0.4997, 0.0568], ["Ga", 0.0007, 0.834, 0.0572], ["Ga", 0.0009, 0.3341, 0.057], ["N", 0.0, 0.5, 0.0707], ["N", 0.1667, 0.8333, 0.0707], ["N", 0.0, 0.0, 0.0707], ["N", 0.1667, 0.3333, 0.0707], ["N", 0.3333, 0.6667, 0.0707], ["N", 0.3333, 0.1667, 0.0707], ["N", 0.5, 0.5, 0.0707], ["N", 0.6667, 0.8333, 0.0707], ["N", 0.5, 0.0, 0.0707], ["N", 0.6667, 0.3333, 0.0707], ["N", 0.8333, 0.6667, 0.0707], ["N", 0.8333, 0.1667, 0.0707], ["Ga", 0.0, 0.5, 0.1135], ["Ga", 0.1667, 0.8333, 0.1135], ["Ga", 0.0, 0.0, 0.1135], ["Ga", 0.1667, 0.3333, 0.1135], ["Ga", 0.3333, 0.6667, 0.1135], ["Ga", 0.3333, 0.1667, 0.1135], ["Ga", 0.5, 0.5, 0.1135], ["Ga", 0.6667, 0.8333, 0.1135], ["Ga", 0.5, 0.0, 0.1135], ["Ga", 0.6667, 0.3333, 0.1135], ["Ga", 0.8333, 0.6667, 0.1135], ["Ga", 0.8333, 0.1667, 0.1135], ["N", 0.1667, 0.6667, 0.1275], ["N", 0.3333, 1.0, 0.1275], ["N", 0.1667, 0.1667, 0.1275], ["N", 0.3333, 0.5, 0.1275], ["N", 0.5, 0.8333, 0.1275], ["N", 0.5, 0.3333, 0.1275], ["N", 0.6667, 0.6667, 0.1275], ["N", 0.8333, 1.0, 0.1275], ["N", 0.6667, 0.1667, 0.1275], ["N", 0.8333, 0.5, 0.1275], ["N", 0.0, 0.8333, 0.1275], ["N", 1.0, 0.3333, 0.1275], ["Ga", 0.1667, 0.6667, 0.1702], ["Ga", 0.3333, 1.0, 0.1702], ["Ga", 0.1667, 0.1667, 0.1702], ["Ga", 0.3333, 0.5, 0.1702], ["Ga", 0.5, 0.8333, 0.1702], ["Ga", 0.5, 0.3333, 0.1702], ["Ga", 0.6667, 0.6667, 0.1702], ["Ga", 0.8333, 1.0, 0.1702], ["Ga", 0.6667, 0.1667, 0.1702], ["Ga", 0.8333, 0.5, 0.1702], ["Ga", 0.0, 0.8333, 0.1702], ["Ga", 1.0, 0.3333, 0.1702], ["N", 0.0, 0.5, 0.1842], ["N", 0.1667, 0.8333, 0.1842], ["N", 0.0, 0.0, 0.1842], ["N", 0.1667, 0.3333, 0.1842], ["N", 0.3333, 0.6667, 0.1842], ["N", 0.3333, 0.1667, 0.1842], ["N", 0.5, 0.5, 0.1842], ["N", 0.6667, 0.8333, 0.1842], ["N", 0.5, 0.0, 0.1842], ["N", 0.6667, 0.3333, 0.1842], ["N", 0.8333, 0.6667, 0.1842], ["N", 0.8333, 0.1667, 0.1842], ["Ga", 0.0, 0.5, 0.227], ["Ga", 0.1667, 0.8333, 0.227], ["Ga", 0.0, 0.0, 0.227], ["Ga", 0.1667, 0.3333, 0.227], ["Ga", 0.3333, 0.6667, 0.227], ["Ga", 0.3333, 0.1667, 0.227], ["Ga", 0.5, 0.5, 0.227], ["Ga", 0.6667, 0.8333, 0.227], ["Ga", 0.5, 0.0, 0.227], ["Ga", 0.6667, 0.3333, 0.227], ["Ga", 0.8333, 0.6667, 0.227], ["Ga", 0.8333, 0.1667, 0.227], ["N", 0.1667, 0.6667, 0.241], ["N", 0.3333, 1.0, 0.241], ["N", 0.1667, 0.1667, 0.241], ["N", 0.3333, 0.5, 0.241], ["N", 0.5, 0.8333, 0.241], ["N", 0.5, 0.3333, 0.241], ["N", 0.6667, 0.6667, 0.241], ["N", 0.8333, 1.0, 0.241], ["N", 0.6667, 0.1667, 0.241], ["N", 0.8333, 0.5, 0.241], ["N", 0.0, 0.8333, 0.241], ["N", 1.0, 0.3333, 0.241], ["H", 0.3333, 1.0, 0.2633], ["H", 0.1667, 0.1667, 0.2633], ["H", 0.3333, 0.5, 0.2633], ["H", 0.5, 0.8333, 0.2633], ["H", 0.6667, 0.6667, 0.2633], ["H", 0.6667, 0.1667, 0.2633], ["H", 0.8333, 0.5, 0.2633], ["H", 0.0, 0.8333, 0.2633], ["H", 1.0, 0.3333, 0.2633], ["Al", 0.787, 0.0469, 0.7815], ["O", 0.9704, 0.1016, 0.855], ["O", 0.1764, 0.6823, 0.8134], ["Al", 0.7096, 0.2084, 0.9429], ["O", 0.6828, 0.7353, 0.7028], ["O", 0.6476, 0.9834, 0.697], ["N", 0.6639, 0.9201, 0.7535], ["O", 0.4847, 0.3328, 0.7029], ["O", 0.563, 0.5061, 0.8537], ["Al", 0.6335, 0.549, 0.7777], ["O", 0.6335, 0.1496, 0.907], ["O", 0.8452, 0.7847, 0.7548], ["Al", 0.1418, 0.1951, 0.8382], ["Al", 0.1689, 0.3861, 0.7192], ["Al", 0.6421, 0.3645, 0.7223], ["Al", 0.5199, 0.3625, 0.9443], ["O", 0.2699, 0.5115, 0.8002], ["N", 0.1669, 0.8728, 0.6576], ["O", 0.8622, 0.5052, 0.8302], ["Al", 0.7648, 0.3091, 0.8884], ["Al", 0.5297, 0.8323, 0.946], ["Ta", 0.5502, 0.0086, 0.7333], ["Al", 0.6493, 0.1607, 0.6724], ["O", 0.544, 0.0928, 0.7681], ["O", 0.8655, 0.2866, 0.861], ["O", 0.0977, 0.4217, 0.903], ["Ta", 0.7932, 0.9886, 0.6748], ["O", 0.1827, 0.3296, 0.8635], ["O", 0.38, 0.7927, 0.7495], ["O", 0.446, 0.2826, 0.909], ["N", 0.244, 0.3335, 0.7534], ["N", 0.0193, 0.649, 0.7588], ["O", 0.1991, 0.7074, 0.7035], ["Al", 0.0053, 0.2641, 0.8781], ["O", 0.9178, 0.1911, 0.7622], ["O", 0.971, 0.7809, 0.7053], ["O", 0.6883, 0.8593, 0.8573], ["Ta", 0.9727, 0.0085, 0.9217], ["O", 0.5022, 0.9494, 0.8596], ["Al", 0.3884, 0.3491, 0.6722], ["O", 0.2801, 0.1154, 0.7694], ["N", 0.3544, 0.6453, 0.8611], ["O", 0.1972, 0.0626, 0.7115], ["O", 0.8282, 0.8333, 0.9132], ["O", 0.9569, 0.4059, 0.7979], ["O", 0.3395, 0.7284, 0.6513], ["O", 0.1596, 0.5032, 0.746], ["Al", 0.8038, 0.3006, 0.8232], ["N", 0.8219, 0.1633, 0.6563], ["Al", 0.3673, 0.4556, 0.7811], ["Al", 0.8191, 0.4933, 0.6667], ["O", 0.8037, 0.4967, 0.7042], ["Al", 0.316, 0.655, 0.824], ["O", 0.6472, 0.201, 0.7116], ["O", 0.6363, 0.3071, 0.9607], ["O", 0.357, 0.1841, 0.9582], ["O", 0.146, 0.0282, 0.9083], ["O", 0.0399, 0.8297, 0.8066], ["Al", 0.5216, 0.7932, 0.8703], ["O", 0.3131, 0.1914, 0.6531], ["O", 0.0925, 0.2431, 0.8063], ["O", 0.3407, 0.9765, 0.9093], ["Ta", 0.321, 0.2315, 0.7322], ["Al", 0.6531, 0.6599, 0.6685], ["O", 0.3895, 0.0149, 0.8124], ["O", 0.251, 0.1328, 0.8277], ["Al", 0.1637, 0.8669, 0.8944], ["O", 0.4969, 0.02, 0.6547], ["O", 0.382, 0.5021, 0.9105], ["O", 0.265, 0.3285, 0.6994], ["Al", 0.4952, 0.9903, 0.8959], ["Ta", 0.4511, 0.1915, 0.7898], ["Al", 0.5587, 0.4409, 0.8883], ["Al", 0.8797, 0.6434, 0.7334], ["O", 0.3778, 0.6759, 0.9599], ["O", 0.1651, 0.3859, 0.9593], ["O", 0.8593, 0.2248, 0.962], ["O", 0.6824, 0.3907, 0.8738], ["O", 0.9005, 0.991, 0.7075], ["O", 0.8554, 0.6761, 0.9606], ["Ta", 0.3078, 0.8417, 0.676], ["Al", 0.0073, 0.383, 0.9384], ["O", 0.4699, 0.8058, 0.807], ["O", 0.0219, 0.5318, 0.9601], ["O", 0.8483, 0.9475, 0.8026], ["O", 0.5034, 0.2721, 0.7499], ["O", 0.9447, 0.1523, 0.9101], ["Ta", 0.0703, 0.9386, 0.6839], ["Al", 0.5301, 0.9805, 0.8218], ["O", 0.6868, 0.8265, 0.6502], ["O", 0.971, 0.9878, 0.6545], ["O", 0.8477, 0.3571, 0.9216], ["O", 0.9915, 0.0193, 0.961], ["Al", 0.686, 0.4691, 0.8377], ["O", 0.1773, 0.8763, 0.8582], ["Al", 0.8799, 0.8132, 0.793], ["O", 0.7973, 0.6342, 0.653], ["Al", 0.0183, 0.6836, 0.9462], ["O", 0.1546, 0.833, 0.962], ["O", 0.0111, 0.3338, 0.7034], ["O", 0.4587, 0.4624, 0.9645], ["Al", 0.8061, 0.9998, 0.8377], ["O", 0.6588, 0.7882, 0.9586], ["O", 0.6325, 0.3004, 0.8155], ["Al", 0.1891, 0.6755, 0.7413], ["Al", 0.9937, 0.3395, 0.6668], ["Ta", 0.0717, 0.3462, 0.7781], ["O", 0.6791, 0.3234, 0.6546], ["O", 0.711, 0.5099, 0.7493], ["Al", 0.322, 0.1168, 0.9225], ["O", 0.0372, 0.7184, 0.9099], ["N", 0.4973, 0.5142, 0.6548], ["O", 0.9625, 0.4779, 0.6531], ["O", 0.3988, 0.968, 0.7091], ["Al", 0.3391, 0.5043, 0.9463], ["Al", 0.734, 0.6945, 0.9378], ["Al", 0.266, 0.4919, 0.8834], ["O", 0.5701, 0.0027, 0.9601], ["Al", 0.5031, 0.7723, 0.7707], ["O", 0.5189, 0.6186, 0.7698], ["Al", 0.7667, 0.8524, 0.7311], ["Al", 0.2093, 0.957, 0.8258], ["N", 0.7267, 0.0972, 0.8155], ["Ta", 0.0013, 0.6279, 0.801], ["O", 0.1406, 0.3586, 0.6499], ["O", 0.4794, 0.3945, 0.7936], ["O", 0.7615, 0.6362, 0.8045], ["O", 0.5202, 0.85, 0.9085], ["O", 0.638, 0.5266, 0.9226]]}, "structure_after_r2scan": {"lattice_angstrom": [[9.567, 5.524, 0.0], [-9.567, 5.524, 0.0], [0.0, 0.0, 45.768]], "sites_fractional": [["Ga", 0.9978, 0.4976, 0.6122], ["Ga", 0.164, 0.837, 0.615], ["Ga", 0.9993, 0.0011, 0.6124], ["Ga", 0.1643, 0.3344, 0.6122], ["Ga", 0.332, 0.6665, 0.6131], ["Ga", 0.331, 0.1689, 0.6145], ["Ga", 0.496, 0.4991, 0.6146], ["Ga", 0.6645, 0.8305, 0.6098], ["Ga", 0.4968, 0.9996, 0.6135], ["Ga", 0.6612, 0.3293, 0.6126], ["Ga", 0.8274, 0.6633, 0.612], ["Ga", 0.8306, 0.1662, 0.613], ["N", 0.1632, 0.6686, 0.6002], ["N", 0.3305, 0.0002, 0.5998], ["N", 0.1631, 0.1657, 0.5987], ["N", 0.3317, 0.5021, 0.5986], ["N", 0.4994, 0.8348, 0.5989], ["N", 0.4986, 0.333, 0.599], ["N", 0.6641, 0.6646, 0.5979], ["N", 0.8326, 0.0006, 0.5989], ["N", 0.6637, 0.1643, 0.599], ["N", 0.83, 0.4978, 0.5991], ["N", 0.9965, 0.8319, 0.6], ["N", 0.9937, 0.3314, 0.5979], ["Ga", 0.1663, 0.6673, 0.5569], ["Ga", 0.333, 0.0005, 0.557], ["Ga", 0.1668, 0.1669, 0.5564], ["Ga", 0.3336, 0.5005, 0.5565], ["Ga", 0.4995, 0.8338, 0.5562], ["Ga", 0.4996, 0.3334, 0.5567], ["Ga", 0.6657, 0.6653, 0.5558], ["Ga", 0.834, 0.0009, 0.5561], ["Ga", 0.6663, 0.1663, 0.5564], ["Ga", 0.8327, 0.4993, 0.5563], ["Ga", 0.0001, 0.8332, 0.5567], ["Ga", 0.9993, 0.333, 0.556], ["N", 0.0, 0.5, 0.5423], ["N", 0.1667, 0.8333, 0.5423], ["N", 0.0, 0.0, 0.5423], ["N", 0.1667, 0.3333, 0.5423], ["N", 0.3333, 0.6667, 0.5423], ["N", 0.3333, 0.1667, 0.5423], ["N", 0.5, 0.5, 0.5423], ["N", 0.6667, 0.8333, 0.5423], ["N", 0.5, 0.0, 0.5423], ["N", 0.6667, 0.3333, 0.5423], ["N", 0.8333, 0.6667, 0.5423], ["N", 0.8333, 0.1667, 0.5423], ["Ga", 0.0, 0.5, 0.4995], ["Ga", 0.1667, 0.8333, 0.4995], ["Ga", 0.0, 0.0, 0.4995], ["Ga", 0.1667, 0.3333, 0.4995], ["Ga", 0.3333, 0.6667, 0.4995], ["Ga", 0.3333, 0.1667, 0.4995], ["Ga", 0.5, 0.5, 0.4995], ["Ga", 0.6667, 0.8333, 0.4995], ["Ga", 0.5, 0.0, 0.4995], ["Ga", 0.6667, 0.3333, 0.4995], ["Ga", 0.8333, 0.6667, 0.4995], ["Ga", 0.8333, 0.1667, 0.4995], ["N", 0.1667, 0.6667, 0.4856], ["N", 0.3333, 1.0, 0.4856], ["N", 0.1667, 0.1667, 0.4856], ["N", 0.3333, 0.5, 0.4856], ["N", 0.5, 0.8333, 0.4856], ["N", 0.5, 0.3333, 0.4856], ["N", 0.6667, 0.6667, 0.4856], ["N", 0.8333, 1.0, 0.4856], ["N", 0.6667, 0.1667, 0.4856], ["N", 0.8333, 0.5, 0.4856], ["N", 0.0, 0.8333, 0.4856], ["N", 1.0, 0.3333, 0.4856], ["Ga", 0.1667, 0.6667, 0.4428], ["Ga", 0.3333, 1.0, 0.4428], ["Ga", 0.1667, 0.1667, 0.4428], ["Ga", 0.3333, 0.5, 0.4428], ["Ga", 0.5, 0.8333, 0.4428], ["Ga", 0.5, 0.3333, 0.4428], ["Ga", 0.6667, 0.6667, 0.4428], ["Ga", 0.8333, 1.0, 0.4428], ["Ga", 0.6667, 0.1667, 0.4428], ["Ga", 0.8333, 0.5, 0.4428], ["Ga", 0.0, 0.8333, 0.4428], ["Ga", 1.0, 0.3333, 0.4428], ["N", 0.0, 0.5, 0.4288], ["N", 0.1667, 0.8333, 0.4288], ["N", 0.0, 0.0, 0.4288], ["N", 0.1667, 0.3333, 0.4288], ["N", 0.3333, 0.6667, 0.4288], ["N", 0.3333, 0.1667, 0.4288], ["N", 0.5, 0.5, 0.4288], ["N", 0.6667, 0.8333, 0.4288], ["N", 0.5, 0.0, 0.4288], ["N", 0.6667, 0.3333, 0.4288], ["N", 0.8333, 0.6667, 0.4288], ["N", 0.8333, 0.1667, 0.4288], ["Ga", 0.0, 0.5, 0.3861], ["Ga", 0.1667, 0.8333, 0.3861], ["Ga", 0.0, 0.0, 0.3861], ["Ga", 0.1667, 0.3333, 0.3861], ["Ga", 0.3333, 0.6667, 0.3861], ["Ga", 0.3333, 0.1667, 0.3861], ["Ga", 0.5, 0.5, 0.3861], ["Ga", 0.6667, 0.8333, 0.3861], ["Ga", 0.5, 0.0, 0.3861], ["Ga", 0.6667, 0.3333, 0.3861], ["Ga", 0.8333, 0.6667, 0.3861], ["Ga", 0.8333, 0.1667, 0.3861], ["N", 0.1667, 0.6667, 0.3721], ["N", 0.3333, 1.0, 0.3721], ["N", 0.1667, 0.1667, 0.3721], ["N", 0.3333, 0.5, 0.3721], ["N", 0.5, 0.8333, 0.3721], ["N", 0.5, 0.3333, 0.3721], ["N", 0.6667, 0.6667, 0.3721], ["N", 0.8333, 1.0, 0.3721], ["N", 0.6667, 0.1667, 0.3721], ["N", 0.8333, 0.5, 0.3721], ["N", 0.0, 0.8333, 0.3721], ["N", 1.0, 0.3333, 0.3721], ["H", 0.3333, 1.0, 0.3498], ["H", 0.1667, 0.1667, 0.3498], ["H", 0.3333, 0.5, 0.3498], ["H", 0.5, 0.8333, 0.3498], ["H", 0.6667, 0.6667, 0.3498], ["H", 0.6667, 0.1667, 0.3498], ["H", 0.8333, 0.5, 0.3498], ["H", 0.0, 0.8333, 0.3498], ["H", 1.0, 0.3333, 0.3498], ["Ga", 0.0054, 0.5026, 0.0002], ["Ga", 0.171, 0.836, 0.0001], ["Ga", 0.0023, 0.0004, 0.0001], ["Ga", 0.1655, 0.3368, 0.9993], ["Ga", 0.3362, 0.6685, 0.0008], ["Ga", 0.3359, 0.1658, 0.9977], ["Ga", 0.497, 0.4959, 0.0035], ["Ga", 0.6709, 0.8275, 0.9998], ["Ga", 0.5103, 0.0019, 0.9991], ["Ga", 0.6669, 0.3319, 0.0008], ["Ga", 0.839, 0.6676, 0.001], ["Ga", 0.8385, 0.1712, 0.0007], ["N", 0.1714, 0.6688, 0.0145], ["N", 0.3416, 0.0028, 0.0126], ["N", 0.1701, 0.1697, 0.0123], ["N", 0.3322, 0.5007, 0.0151], ["N", 0.506, 0.8333, 0.0137], ["N", 0.5, 0.3297, 0.0148], ["N", 0.6693, 0.6628, 0.0143], ["N", 0.8337, 0.9993, 0.0131], ["N", 0.6703, 0.168, 0.0146], ["N", 0.8355, 0.4989, 0.0138], ["N", 0.0023, 0.8362, 0.0148], ["N", 0.0034, 0.3365, 0.0151], ["Ga", 0.1673, 0.6669, 0.0568], ["Ga", 0.3349, 0.0008, 0.0558], ["Ga", 0.1678, 0.1677, 0.0558], ["Ga", 0.3321, 0.5, 0.0572], ["Ga", 0.5007, 0.8336, 0.0565], ["Ga", 0.4997, 0.3318, 0.057], ["Ga", 0.6675, 0.6666, 0.0571], ["Ga", 0.8332, 1.0, 0.0563], ["Ga", 0.6668, 0.1666, 0.0568], ["Ga", 0.8337, 0.4996, 0.0566], ["Ga", 0.0005, 0.834, 0.0569], ["Ga", 0.0008, 0.3342, 0.057], ["N", 0.0, 0.5, 0.0707], ["N", 0.1667, 0.8333, 0.0707], ["N", 0.0, 0.0, 0.0707], ["N", 0.1667, 0.3333, 0.0707], ["N", 0.3333, 0.6667, 0.0707], ["N", 0.3333, 0.1667, 0.0707], ["N", 0.5, 0.5, 0.0707], ["N", 0.6667, 0.8333, 0.0707], ["N", 0.5, 0.0, 0.0707], ["N", 0.6667, 0.3333, 0.0707], ["N", 0.8333, 0.6667, 0.0707], ["N", 0.8333, 0.1667, 0.0707], ["Ga", 0.0, 0.5, 0.1135], ["Ga", 0.1667, 0.8333, 0.1135], ["Ga", 0.0, 0.0, 0.1135], ["Ga", 0.1667, 0.3333, 0.1135], ["Ga", 0.3333, 0.6667, 0.1135], ["Ga", 0.3333, 0.1667, 0.1135], ["Ga", 0.5, 0.5, 0.1135], ["Ga", 0.6667, 0.8333, 0.1135], ["Ga", 0.5, 0.0, 0.1135], ["Ga", 0.6667, 0.3333, 0.1135], ["Ga", 0.8333, 0.6667, 0.1135], ["Ga", 0.8333, 0.1667, 0.1135], ["N", 0.1667, 0.6667, 0.1275], ["N", 0.3333, 1.0, 0.1275], ["N", 0.1667, 0.1667, 0.1275], ["N", 0.3333, 0.5, 0.1275], ["N", 0.5, 0.8333, 0.1275], ["N", 0.5, 0.3333, 0.1275], ["N", 0.6667, 0.6667, 0.1275], ["N", 0.8333, 1.0, 0.1275], ["N", 0.6667, 0.1667, 0.1275], ["N", 0.8333, 0.5, 0.1275], ["N", 0.0, 0.8333, 0.1275], ["N", 1.0, 0.3333, 0.1275], ["Ga", 0.1667, 0.6667, 0.1702], ["Ga", 0.3333, 1.0, 0.1702], ["Ga", 0.1667, 0.1667, 0.1702], ["Ga", 0.3333, 0.5, 0.1702], ["Ga", 0.5, 0.8333, 0.1702], ["Ga", 0.5, 0.3333, 0.1702], ["Ga", 0.6667, 0.6667, 0.1702], ["Ga", 0.8333, 1.0, 0.1702], ["Ga", 0.6667, 0.1667, 0.1702], ["Ga", 0.8333, 0.5, 0.1702], ["Ga", 0.0, 0.8333, 0.1702], ["Ga", 1.0, 0.3333, 0.1702], ["N", 0.0, 0.5, 0.1842], ["N", 0.1667, 0.8333, 0.1842], ["N", 0.0, 0.0, 0.1842], ["N", 0.1667, 0.3333, 0.1842], ["N", 0.3333, 0.6667, 0.1842], ["N", 0.3333, 0.1667, 0.1842], ["N", 0.5, 0.5, 0.1842], ["N", 0.6667, 0.8333, 0.1842], ["N", 0.5, 0.0, 0.1842], ["N", 0.6667, 0.3333, 0.1842], ["N", 0.8333, 0.6667, 0.1842], ["N", 0.8333, 0.1667, 0.1842], ["Ga", 0.0, 0.5, 0.227], ["Ga", 0.1667, 0.8333, 0.227], ["Ga", 0.0, 0.0, 0.227], ["Ga", 0.1667, 0.3333, 0.227], ["Ga", 0.3333, 0.6667, 0.227], ["Ga", 0.3333, 0.1667, 0.227], ["Ga", 0.5, 0.5, 0.227], ["Ga", 0.6667, 0.8333, 0.227], ["Ga", 0.5, 0.0, 0.227], ["Ga", 0.6667, 0.3333, 0.227], ["Ga", 0.8333, 0.6667, 0.227], ["Ga", 0.8333, 0.1667, 0.227], ["N", 0.1667, 0.6667, 0.241], ["N", 0.3333, 1.0, 0.241], ["N", 0.1667, 0.1667, 0.241], ["N", 0.3333, 0.5, 0.241], ["N", 0.5, 0.8333, 0.241], ["N", 0.5, 0.3333, 0.241], ["N", 0.6667, 0.6667, 0.241], ["N", 0.8333, 1.0, 0.241], ["N", 0.6667, 0.1667, 0.241], ["N", 0.8333, 0.5, 0.241], ["N", 0.0, 0.8333, 0.241], ["N", 1.0, 0.3333, 0.241], ["H", 0.3333, 1.0, 0.2633], ["H", 0.1667, 0.1667, 0.2633], ["H", 0.3333, 0.5, 0.2633], ["H", 0.5, 0.8333, 0.2633], ["H", 0.6667, 0.6667, 0.2633], ["H", 0.6667, 0.1667, 0.2633], ["H", 0.8333, 0.5, 0.2633], ["H", 0.0, 0.8333, 0.2633], ["H", 1.0, 0.3333, 0.2633], ["Al", 0.7914, 0.0345, 0.7822], ["O", 0.962, 0.0869, 0.8579], ["O", 0.1858, 0.6697, 0.8108], ["Al", 0.7057, 0.204, 0.9427], ["O", 0.6866, 0.7194, 0.7037], ["O", 0.6568, 0.9703, 0.6978], ["N", 0.6702, 0.9072, 0.7537], ["O", 0.4901, 0.3294, 0.7029], ["O", 0.5633, 0.4961, 0.8523], ["Al", 0.6383, 0.5413, 0.7765], ["O", 0.6313, 0.1429, 0.9066], ["O", 0.8451, 0.7688, 0.7557], ["Al", 0.1323, 0.1783, 0.8407], ["Al", 0.1718, 0.3747, 0.7203], ["Al", 0.647, 0.3537, 0.7214], ["Al", 0.515, 0.3586, 0.9433], ["O", 0.2739, 0.4925, 0.8011], ["N", 0.1689, 0.8673, 0.6579], ["O", 0.8673, 0.4965, 0.8295], ["Al", 0.7635, 0.3013, 0.8881], ["Al", 0.5274, 0.8283, 0.9459], ["Ta", 0.5574, 0.9949, 0.7327], ["Al", 0.6539, 0.1583, 0.6714], ["O", 0.5579, 0.082, 0.7679], ["O", 0.865, 0.278, 0.8612], ["O", 0.0928, 0.4154, 0.9033], ["Ta", 0.8026, 0.985, 0.6747], ["O", 0.1761, 0.3189, 0.8646], ["O", 0.3883, 0.785, 0.7487], ["O", 0.4456, 0.2771, 0.9079], ["N", 0.2428, 0.3175, 0.754], ["N", 0.0246, 0.6382, 0.7584], ["O", 0.2012, 0.6998, 0.7035], ["Al", 0.0009, 0.2555, 0.8793], ["O", 0.923, 0.176, 0.7622], ["O", 0.9751, 0.7698, 0.7059], ["O", 0.682, 0.8445, 0.8576], ["Ta", 0.9707, 0.0022, 0.9205], ["O", 0.5015, 0.9408, 0.8594], ["Al", 0.3927, 0.3455, 0.6726], ["O", 0.2899, 0.1124, 0.7705], ["N", 0.3507, 0.6352, 0.8612], ["O", 0.2035, 0.0506, 0.7118], ["O", 0.824, 0.828, 0.9125], ["O", 0.9604, 0.394, 0.7974], ["O", 0.3432, 0.7214, 0.6515], ["O", 0.1688, 0.4953, 0.7464], ["Al", 0.8083, 0.2915, 0.8231], ["N", 0.8253, 0.1594, 0.6564], ["Al", 0.3712, 0.4413, 0.7809], ["Al", 0.8235, 0.4894, 0.6664], ["O", 0.8084, 0.4877, 0.7038], ["Al", 0.3208, 0.6404, 0.8236], ["O", 0.6532, 0.1917, 0.7103], ["O", 0.6312, 0.3028, 0.9603], ["O", 0.3521, 0.1811, 0.9572], ["O", 0.1439, 0.022, 0.9063], ["O", 0.0414, 0.8142, 0.8068], ["Al", 0.5164, 0.7826, 0.8707], ["O", 0.3203, 0.19, 0.6529], ["O", 0.084, 0.2255, 0.8084], ["O", 0.3384, 0.9711, 0.9088], ["Ta", 0.3259, 0.2204, 0.7321], ["Al", 0.6569, 0.6535, 0.6688], ["O", 0.3932, 0.0078, 0.8118], ["O", 0.2316, 0.1063, 0.8321], ["Al", 0.1625, 0.859, 0.8933], ["O", 0.5027, 0.0149, 0.6545], ["O", 0.375, 0.4962, 0.9111], ["O", 0.2681, 0.318, 0.7002], ["Al", 0.4926, 0.9835, 0.8955], ["Ta", 0.468, 0.1824, 0.7879], ["Al", 0.5626, 0.4332, 0.8869], ["Al", 0.8836, 0.6303, 0.7335], ["O", 0.3756, 0.6732, 0.9602], ["O", 0.1616, 0.3828, 0.9597], ["O", 0.8552, 0.2226, 0.9623], ["O", 0.6863, 0.3858, 0.8729], ["O", 0.9072, 0.9768, 0.7073], ["O", 0.8511, 0.671, 0.9602], ["Ta", 0.3098, 0.8336, 0.676], ["Al", 0.0025, 0.3778, 0.9385], ["O", 0.473, 0.794, 0.8067], ["O", 0.0179, 0.5279, 0.9599], ["O", 0.8494, 0.9333, 0.8039], ["O", 0.5091, 0.252, 0.7477], ["O", 0.9401, 0.1478, 0.9119], ["Ta", 0.0695, 0.9291, 0.6849], ["Al", 0.5317, 0.9686, 0.8217], ["O", 0.6926, 0.8228, 0.6507], ["O", 0.9769, 0.9841, 0.6543], ["O", 0.8435, 0.3521, 0.9215], ["O", 0.992, 0.0099, 0.9599], ["Al", 0.6916, 0.466, 0.8363], ["O", 0.1851, 0.8517, 0.8575], ["Al", 0.881, 0.7988, 0.7942], ["O", 0.8022, 0.6308, 0.6529], ["Al", 0.0142, 0.6792, 0.9457], ["O", 0.1516, 0.8267, 0.9616], ["O", 0.015, 0.3217, 0.7038], ["O", 0.4571, 0.4598, 0.9642], ["Al", 0.8026, 0.9854, 0.8387], ["O", 0.6562, 0.7837, 0.9584], ["O", 0.6386, 0.2924, 0.8147], ["Al", 0.1947, 0.6654, 0.7413], ["Al", 0.9987, 0.335, 0.6674], ["Ta", 0.0756, 0.3297, 0.779], ["O", 0.6833, 0.3207, 0.654], ["O", 0.7159, 0.4952, 0.7494], ["Al", 0.3188, 0.1119, 0.9214], ["O", 0.0312, 0.7153, 0.9095], ["N", 0.5009, 0.5101, 0.6547], ["O", 0.9667, 0.473, 0.6532], ["O", 0.4069, 0.9586, 0.7086], ["Al", 0.3349, 0.501, 0.9466], ["Al", 0.7308, 0.6896, 0.9371], ["Al", 0.2605, 0.4834, 0.8837], ["O", 0.568, 0.999, 0.96], ["Al", 0.5078, 0.761, 0.7705], ["O", 0.5195, 0.6055, 0.7689], ["Al", 0.7711, 0.8393, 0.7313], ["Al", 0.2102, 0.9428, 0.8264], ["N", 0.729, 0.0854, 0.8158], ["Ta", 0.0091, 0.6147, 0.8004], ["O", 0.1431, 0.3511, 0.65], ["O", 0.4869, 0.3819, 0.7911], ["O", 0.757, 0.6221, 0.8051], ["O", 0.5163, 0.8434, 0.9085], ["O", 0.6348, 0.5217, 0.9215]]}, "definitions": "The barrier for holes is the channel's valence edge less the insulator's, and that for electrons is the insulator's conduction edge less the channel's. By our own rule, the glass's valence edge passes over one filled level for every 20 anions, which in oxides usually puts it 0.2 to 0.7 eV under the highest, and with nitrogen can put it further. Its conduction edge passes over up to as many empty levels that are spread over fewer than ten atoms.", "run_times": ["r²SCAN and HSE06 on the channel's crystal (4 atoms): 11 s on 16 vCPUs (Intel Xeon).", "melt, quench and vibrations of the glass with PET-MAD, 6 runs (118 atoms): 2,438 to 2,693 s each on 4 vCPUs (AMD EPYC).", "r²SCAN relaxation of the glass in the DFT code, 6 runs (118 atoms): 90 to 582 s each on 16 vCPUs (AMD EPYC, Intel Xeon).", "levels of the glass in the DFT code, once with HSE06 and twice with dielectric-dependent PBE0, 6 runs (118 atoms): 166 to 440 s each on 16 vCPUs (AMD EPYC, Intel Xeon).", "melt and quench of the insulator on the channel with PET-MAD, 10 runs (297 atoms): 1,401 to 1,637 s each on 16 vCPUs (AMD EPYC).", "r²SCAN relaxation of the stack in the DFT code, 10 runs (387 atoms): 356 to 1,116 s each on 16 vCPUs (AMD EPYC, Intel Xeon)."]}